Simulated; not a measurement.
{"material": "amorphous Ta₆₇Zn₃₃ oxide", "family": "optical oxide films and glasses", "design": {"base": "Ta", "second": "Zn", "second_percent": 33, "third": null, "third_percent": 0, "fourth": null, "fourth_percent": 0}, "nominal_atomic_percent": {"O": 66.72, "Ta": 22.3, "Zn": 10.98}, "method": "One cell of this glass, which learned potentials quenched from the melt and DFT then relaxed. One cell's values scatter about the glass's. Springs kept the hot anions from pairing. So fast a quench leaves more disorder than a real glass has, and the composition may really crystallise or unmix. VASP then calculated the cells in r²SCAN+rVV10 at one k-point, without spin. A cell counts as relaxed if no force is over 0.15 eV/Å. A learned potential proposes how the ions follow a strain or a field, and directions in which it slides are pinned. That can leave one cell's modulus a fifth too high. The moduli are Voigt's averages, an upper bound. Neighbours are counted within 1.32 times the cation's usual distance to its three nearest anions, and their means are over the cations. The mean bond length averages each kind of bond's median. The formation energy is from the elements' crystals and molecules, whose runs had their own cutoff and k-meshes, with no correction. The electrons' responses are plain r²SCAN's. The spectrum is of independent electrons on a finer mesh, with the empty bands raised by HSE06's shift. Tauc's line is fitted where α is 30,000 to 200,000 per cm, and no gap is given where it ends well below the cells' lowest transitions. The index is at 633 nm, from ε∞ in a finite field, with that spectrum's dispersion.", "check_against_measurements": {"summary": "Against measurements on dense films and bulk glasses of oxides and oxynitrides, this method's mean error, and its root-mean-square error in a change, were: density 1% low and 5% (45 cases); Young's modulus 18% low and 21% (29 cases); index 1% high and 3% (34 cases); dielectric constant κ 3% low and 37% (76 cases); Tauc gap 13% low and 23% (31 cases, and 1 with no value). Over amorphous materials of all sorts, they were 1% high and 2% for 50 bond lengths, and 1% high and 13% for 53 coordination numbers. No formation energy or thermal conductivity was compared.", "properties": {"density": {"bar": "met", "least_change_taken_as_resolved": "12%"}, "Young's modulus": {"bar": "missed, with an error in a change of 21% (23% among films), against a bar of 11% and 64% for predicting no change", "least_change_taken_as_resolved": "26%"}, "refractive index": {"bar": "missed, with an error in a change of 4.1% among films, against a bar of 3.5% and 19% for predicting no change", "least_change_taken_as_resolved": "7%"}, "dielectric constant κ": {"bar": "missed, with an error in a change of 37% (45% among films), against a bar of 15% and 90% for predicting no change", "least_change_taken_as_resolved": "57%"}, "Tauc gap": {"bar": "missed, with an error in a change of 23%, against a bar of 9% and 39% for predicting no change", "least_change_taken_as_resolved": "26%"}, "mean bond length": {"bar": "missed, with an error in a change of 2.7% among films, against a bar of 2% and 22% for predicting no change", "least_change_taken_as_resolved": "4%"}, "mean coordination number": {"bar": "missed, with an error in a change of 13% (15% among films), against a bar of 10% and 69% for predicting no change", "least_change_taken_as_resolved": "17%"}}}, "atoms_in_the_cell": {"O": 66, "Ta": 22, "Zn": 11}, "density_g_per_cm3": 7.193, "youngs_modulus_gpa": 79.929, "mean_coordination": 5.091, "mean_bond_length_angstrom": 1.961, "formation_energy_ev_per_atom": -2.691, "static_dielectric_constant": 15.967, "refractive_index": 2.052, "tauc_gap_ev": 4.756, "bulk_modulus_gpa": 65.351, "shear_modulus_gpa": 30.833, "electronic_dielectric_constant": 4.049, "hse06_gap_between_levels_at_gamma_ev": 4.506, "failures": [], "structure_from_the_learned_potential": {"cubic_cell_side_angstrom": 11.026, "positions_angstrom": {"O": [[6.119, 3.138, 1.002], [8.538, 0.518, 5.819], [9.792, 3.607, 7.925], [10.582, 8.953, 8.34], [2.445, 3.319, 10.907], [2.418, 9.507, 3.834], [8.307, 6.042, 6.864], [8.596, 3.306, 5.53], [8.939, 0.925, 8.47], [1.369, 10.994, 2.263], [1.544, 0.125, 8.754], [8.979, 1.197, 0.695], [7.501, 1.735, 3.472], [1.386, 8.285, 1.414], [10.963, 1.767, 6.35], [4.076, 7.007, 10.05], [2.579, 5.791, 1.42], [6.3, 0.536, 1.445], [8.335, 6.742, 1.2], [3.922, 5.119, 7.45], [5.451, 9.312, 10.35], [4.234, 9.432, 6.046], [10.289, 1.596, 2.999], [6.664, 8.897, 4.68], [3.509, 2.053, 2.424], [7.859, 8.747, 7.464], [5.138, 3.904, 9.426], [1.616, 9.93, 6.326], [1.324, 3.486, 2.299], [10.778, 10.182, 4.272], [6.006, 4.525, 5.947], [6.674, 0.774, 9.976], [0.672, 1.386, 10.967], [3.895, 1.048, 10.004], [6.956, 2.72, 7.594], [6.5, 6.419, 9.998], [10.345, 7.453, 6.134], [10.358, 9.892, 1.517], [8.199, 10.11, 2.798], [5.489, 5.747, 1.202], [1.572, 6.0, 10.164], [4.315, 2.152, 6.76], [2.249, 7.701, 7.19], [9.611, 6.466, 9.159], [2.334, 1.456, 4.569], [8.523, 9.322, 10.839], [7.921, 4.122, 10.209], [0.682, 5.39, 7.128], [1.378, 4.272, 4.975], [5.566, 7.233, 6.843], [3.906, 10.558, 1.317], [4.779, 0.03, 3.974], [9.964, 7.818, 2.826], [1.178, 7.376, 4.348], [8.524, 3.898, 1.916], [6.58, 8.543, 1.685], [5.989, 10.768, 7.01], [10.82, 5.469, 1.668], [10.828, 3.989, 10.525], [7.52, 5.717, 3.761], [3.837, 7.112, 4.493], [4.025, 7.851, 1.358], [1.956, 2.862, 8.325], [3.878, 4.462, 3.901], [2.105, 8.716, 9.775], [9.864, 5.373, 4.43]], "Ta": [[5.257, 3.505, 7.481], [8.602, 8.737, 1.561], [6.214, 8.953, 6.394], [1.35, 9.403, 8.175], [9.124, 5.586, 2.44], [7.821, 4.959, 5.424], [2.483, 7.445, 0.149], [2.14, 1.772, 9.763], [9.141, 1.889, 6.838], [6.163, 4.581, 10.829], [1.3, 4.588, 0.692], [5.616, 7.611, 0.323], [9.535, 4.603, 9.412], [2.512, 3.195, 3.692], [3.23, 0.255, 2.875], [10.786, 0.749, 1.48], [0.491, 9.0, 3.005], [0.361, 5.961, 5.323], [9.316, 7.62, 7.644], [7.58, 2.102, 1.751], [2.803, 8.446, 5.407], [5.237, 0.048, 10.952]], "Zn": [[9.038, 0.33, 4.012], [2.205, 5.884, 8.262], [4.615, 0.496, 5.829], [6.919, 0.836, 8.128], [4.426, 5.697, 5.599], [6.292, 10.136, 3.14], [5.033, 6.583, 8.488], [0.877, 3.392, 6.868], [0.827, 0.398, 5.309], [4.057, 6.102, 2.71], [8.572, 0.046, 10.136]]}}, "structure_relaxed_by_dft": {"cubic_cell_side_angstrom": 10.994, "positions_angstrom": {"O": [[6.046, 3.072, 1.006], [8.442, 0.484, 5.808], [9.733, 3.587, 7.869], [10.56, 8.914, 8.36], [2.48, 3.315, 10.893], [2.413, 9.5, 3.816], [8.302, 5.991, 6.891], [8.567, 3.3, 5.474], [8.883, 0.917, 8.452], [1.337, 10.959, 2.27], [1.506, 0.148, 8.736], [8.937, 1.182, 0.696], [7.417, 1.761, 3.498], [1.464, 8.295, 1.418], [10.88, 1.761, 6.319], [4.166, 6.99, 10.048], [2.56, 5.806, 1.432], [6.254, 0.5, 1.485], [8.173, 6.751, 1.166], [3.933, 5.106, 7.417], [5.511, 9.248, 10.335], [4.251, 9.356, 6.032], [10.236, 1.648, 2.988], [6.726, 8.908, 4.696], [3.475, 2.064, 2.403], [7.82, 8.702, 7.549], [5.113, 3.808, 9.364], [1.631, 9.906, 6.308], [1.315, 3.531, 2.308], [10.739, 10.145, 4.26], [6.006, 4.503, 5.909], [6.657, 0.829, 10.026], [0.692, 1.409, 10.944], [3.892, 1.013, 9.929], [6.945, 2.686, 7.516], [6.533, 6.314, 9.936], [10.284, 7.451, 6.121], [10.336, 9.874, 1.488], [8.203, 10.145, 2.78], [5.493, 5.684, 1.186], [1.635, 5.992, 10.135], [4.268, 2.135, 6.687], [2.216, 7.649, 7.137], [9.587, 6.436, 9.198], [2.305, 1.446, 4.546], [8.475, 9.254, 10.784], [7.897, 4.0, 10.191], [0.623, 5.384, 7.128], [1.372, 4.294, 4.972], [5.594, 7.179, 6.784], [3.841, 10.517, 1.28], [4.756, 0.027, 3.96], [9.923, 7.78, 2.753], [1.151, 7.391, 4.322], [8.424, 3.916, 1.93], [6.56, 8.567, 1.754], [5.944, 10.727, 7.045], [10.715, 5.439, 1.568], [10.85, 3.966, 10.42], [7.476, 5.781, 3.752], [3.812, 7.093, 4.445], [4.111, 7.81, 1.355], [1.971, 2.881, 8.277], [3.888, 4.444, 3.895], [2.182, 8.695, 9.717], [9.818, 5.383, 4.39]], "Ta": [[5.226, 3.478, 7.42], [8.579, 8.746, 1.57], [6.227, 8.931, 6.401], [1.353, 9.387, 8.161], [9.044, 5.618, 2.408], [7.816, 4.967, 5.395], [2.569, 7.438, 0.145], [2.159, 1.789, 9.727], [9.046, 1.874, 6.813], [6.136, 4.491, 10.776], [1.299, 4.592, 0.674], [5.744, 7.536, 0.35], [9.488, 4.564, 9.379], [2.503, 3.201, 3.702], [3.209, 0.263, 2.867], [10.74, 0.784, 1.467], [0.52, 9.007, 2.964], [0.338, 5.98, 5.313], [9.288, 7.581, 7.678], [7.523, 2.081, 1.765], [2.791, 8.418, 5.386], [5.213, 0.009, 10.936]], "Zn": [[9.023, 0.378, 4.023], [2.197, 5.83, 8.218], [4.613, 0.473, 5.817], [6.842, 0.845, 8.179], [4.467, 5.719, 5.567], [6.283, 10.12, 3.149], [5.064, 6.556, 8.454], [0.809, 3.387, 6.862], [0.811, 0.402, 5.319], [4.082, 6.069, 2.682], [8.534, 0.024, 10.106]]}}, "run_times": ["melt and quench on the learned potential PET-MAD-S 1.6 (with VASP's single points, to correct its pressure), 6 runs (97 to 99 atoms): 3,902 to 11,885 s each on 4 vCPUs (AMD EPYC, Intel Xeon).", "r²SCAN+rVV10 relaxation in VASP, 6 runs (97 to 99 atoms): 878 to 3,043 s each on 16 vCPUs (AMD EPYC, Intel Xeon).", "r²SCAN response to a field in VASP, 4 runs (99 atoms): 1,173 to 2,442 s each on 16 vCPUs (AMD EPYC, Intel Xeon).", "r²SCAN+rVV10 force constants in VASP, 4 runs (99 atoms): 1,063 to 2,171 s each on 16 vCPUs (AMD EPYC, Intel Xeon).", "r²SCAN+rVV10 elastic constants in VASP, 6 runs (97 to 99 atoms): 1,846 to 2,845 s each on 16 vCPUs (AMD EPYC, Intel Xeon).", "HSE06 levels in VASP, 4 runs (99 atoms): 277 to 357 s each on 16 vCPUs (AMD EPYC).", "r²SCAN optical spectrum in VASP, 4 runs (99 atoms): 881 to 1,334 s each on 16 vCPUs (AMD EPYC, Intel Xeon)."]}